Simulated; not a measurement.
{"formula": "BiI3", "space_group": "P-31m", "property": "refractive index and optical absorption", "method": {"name": "r²SCAN+rVV10 by independent particles, moved to HSE06's gap, without excitons, local fields, phonons or spin–orbit coupling", "program": "dft", "known_error": "In our test on PbTe, whose gap spin–orbit coupling nearly closes, this method falsely made it a solar cell of 28% efficiency."}, "notes": ["Local fields would lower the index and the absorption most for light polarised perpendicular to its layers. In our tests on four layered semiconductors, that index less the one within the layers was 0.2 to 0.6 too high, so a large birefringence may be half the real one, and a small one many times too small or of the wrong sign. If p, d or f levels of Bi and I form a band edge, spin–orbit coupling mixes them, which can shrink the spread between polarisations.", "The onsets share the error of HSE06's gap. In our tests on 56 compounds of Tl, Pb or Bi, HSE06 without spin–orbit coupling missed the measured gap by 0.5 eV on average, and was usually too wide.", "The remaining notes are on the crystal's structure and ground state.", "Without spin–orbit coupling, the gap in r²SCAN+rVV10 of a compound of Pb, Bi or Po can be far wider than the real one, as it is in PbTe and Bi₂Te₃.", "With spin–orbit coupling a gap in r²SCAN+rVV10 is usually too narrow, so it needn't be nearer the real one than the gap without."], "caution": "Some of these results are doubtful; see the notes after them.", "values": {"refractive_index_at_long_wavelengths": 2.63, "electronic_permittivity": 6.9, "refractive_index_at_589_nm": 2.95, "refractive_index_at_589_nm_by_polarisation": {"across c": 2.99, "along c": 2.87}, "birefringence_at_long_wavelengths": 0.064, "birefringence_at_589_nm": 0.118, "abbe_number": 5.8, "onset_of_direct_absorption_at_1_per_μm_eV": 2.97, "onset_above_band_gap_eV": 0.08, "onset_of_direct_absorption_at_10_per_μm_eV": 3.1, "direct_absorption_at_589_nm_per_μm": 0, "efficiency_of_an_ideal_solar_cell_0.5_μm_thick_by_direct_absorption_percent": 5.2}, "measured": ["Measured on BiI3 (R-3): electronic permittivity 6.4 (along c).", "Measured on BiI3 (R-3): electronic permittivity 7.1 (in the basal plane).", "Measured on BiI3 (R-3): refractive index 3.13 (single crystal, at 1000 nm).", "Measured on BiI3 (R-3): refractive index 2.48 (single crystal, in the basal plane).", "Measured on BiI3 (R-3): refractive index 2.26 (single crystal, along c).", "Measured on BiI3 (R-3): size of the birefringence 0.22 (single crystal, at 1200 nm, 295 K, uniaxial negative)."], "structure": {"cell": {"a": 7.532, "c": 7.001}, "sites": [["Bi", "2c", "1/3", "2/3", 0], ["I", "6k", 0.3336, 0, 0.2572]], "relaxed_in": "r²SCAN+rVV10", "starting_structure": "a calculated one from the Materials Project"}, "ground_state": {"method": "r²SCAN+rVV10", "program": "dft", "energy_above_hull_meV_per_atom": 0, "magnetic_order": "none"}, "notes_on_the_results": {"notes": ["Spin–orbit coupling takes much of HSE06's gap, so this spectrum, which lacks it, may be far from the real one.", "Every transition is moved up by 0.33 eV, which makes the least direct gap 2.88 eV, as in HSE06. That is also its band gap.", "The transition across r²SCAN+rVV10's least direct gap, at A, is allowed: its Kane energy 2|p|²/m is 1.25 eV, as a mean over polarisations (0.00 across c and 3.8 along c). Another strong transition lies only 0.13 eV higher, and isn't counted.", "Some polarisation reaches 1 per μm at 2.91 eV, and at 2.99 eV all of them do, a spread of 0.09 eV. By axis, it is first reached at 2.99 eV across c and 2.91 eV along c.", "Up to 10 eV, the mean ε₂, smoothed, has peaks of 19 at 4.1 eV and 5.6 at 9.1 eV.", "Sunlight (AM1.5G) offers 2.5 mA/cm² above the band gap of 2.88 eV, of which a film 500 nm thick on a mirror, with no reflection at its front, absorbs 2.2. With only the radiative loss of a perfect absorber with that gap, a film's efficiency would be 5.2%.", "Spin–orbit coupling, which is left out, narrows the least direct gap by 1.35 eV, and may move the onsets by as much. The absorption at 589 nm could then be much stronger. The Abbe number would be lower, with the edge so near to blue light. A solar cell's efficiency could be far from this one."]}, "run_times": {"this_property": ["HSE06 single point with band energies (8 atoms, 36 k-points, bands at 2 k-points): 27 s on 16 vCPUs (AMD EPYC).", "r²SCAN+rVV10 single point with independent-particle optics, 2 runs (8 atoms, 4×4×4 k-mesh): 23 s (1 k-point for the optics, 23 empty bands) and 6.6 min (58 empty bands) on 4 vCPUs (AMD EPYC).", "Together these used 35 vCPU-minutes."]}}